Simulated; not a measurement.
{"material": "NiSi₂ on Ga₂AsSb(110)", "family": "semiconductors under one contact", "design": {"semiconductor": "Ga2AsSb", "face": "(110)", "contact": "NiSi2"}, "name": "NiSi₂ on Ga₂AsSb(110)", "semiconductor": "Ga2AsSb", "semiconductor_face": "(110)", "contact": "NiSi2", "contact_structure": "fluorite type", "contact_space_group": "Fm-3m", "spin": "none, so any magnetic order is left out", "terminating_element": null, "segregated_element": null, "method": "Periodic cells of alternating semiconductor and contact, each with two interfaces and its own orientation of the contact, which takes the strain. The learned potential PET-MAD chose each cell's endings and arrangement. Our DFT code then relaxed all but the semiconductor's middle in r²SCAN (PAW, 480 eV). A barrier joins r²SCAN's Fermi level to the bulk's HSE06 band edges through the electrostatic potential in that middle, with spin–orbit coupling in the valence edge. It and the interface energy are means of the cell's two interfaces. The interface energy is against the bulk semiconductor and the strained contact, whose strain energy is the learned potential's, at the chemical potentials given, which are in the middle of any range that is left free, and against the pure element for any added atoms. That with no reservoir has each cell at the potentials that favour it least, of those that the two crystals allow with the difference between the two mixed elements held as given. A relaxation has settled once its forces are under 0.12 eV/Å and the next step promises under 0.03 eV, or once they are under 0.35 eV/Å and two steps have gained under 0.03 eV.", "check_against_measurements": {"summary": "The calculated electron barriers were compared with 84 published values, for cleanly laid metals and a few silicides on 16 semiconductors, and their difference between two semiconductors under one contact was 0.42 eV off (root mean square), or 0.38 eV without two partly finished cases. Diamond, SiC, GaN and ZnO were then set aside, as their barriers had been 0.6 to 1.2 eV off in separate checks of changing the contact, and on the other eleven it was 0.30 eV off, against 0.58 eV for predicting none, with barriers that were 0.16 eV too low on average, and nearly 0.4 eV on ZnS, ZnTe and CdTe. The difference between two contacts on one III–V crystal was worse than predicting none, and so was that between two nitrides or other such compounds on Si or Ge. On Ge, counting a later comparison, six of the seven contacts that were calculated under 0.35 eV measure 0.49 to 0.60. The ordered alloys, InAs, GaSb, AlSb, AlP, BP, BAs, BeTe, CdSe, the polar faces of CdS, compound contacts on any of these but Si and Ge, hole barriers, interface energies and the effect of changing the face are unchecked.", "properties": {"electron barrier": {"bar": "missed, with an error in a change of 0.42 eV, against a bar of 0.40 and 1.50 for predicting no change, once two partly finished cases are counted", "least_change_taken_as_resolved": "0.45 eV"}}, "failed": {"a barrier's change between two contacts on one III–V crystal": "an error in a change of 0.22 eV, against a bar of 0.40 and 0.17 for predicting no change", "a barrier's change between two nitrides or other such compounds on Si or Ge": "an error in a change of 0.36 eV, against a bar of 0.40 and 0.26 for predicting no change"}}, "notes": ["arsenic's chemical potential is against its layers as r²SCAN relaxed them, which lie much further apart than in grey arsenic", "every interface is clean and at 0 K; the search lets the outer 3 to 4 Å of each crystal mix, which for a reactive metal can take up most or all of the contact, as that may be only 11 Å thick", "the search is short and can miss the lowest arrangement, and the barriers have no image lowering or band bending", "the k-mesh is shifted to leave out the zone's centre, so states at a band's very edge aren't sampled; a negative barrier means that the Fermi level lies in the band, and its size is rough", "VASP supplied the band edges' small steps from the k-mesh to the true extrema, and the spin–orbit shift", "the two mixed elements' chemical potentials differ as the energies of formation of GaAs and GaSb do, or as nearly as the contact allows", "Ga₂AsSb is an ordered crystal, which stands for the alloy with equal parts", "a parent compound's calculated gap is 0.2 to 0.4 eV too narrow, so this crystal's is probably narrower than the real alloy's"], "caution": "Some of these results are doubtful; see the notes after them.", "electron_barrier_eV": 0.08, "hole_barrier_eV": 0.34, "hse06_band_gap_eV": 0.41, "interface_energy_J_per_m2": 0.81, "interface_energy_with_no_reservoir_J_per_m2": 1.03, "values_are": "means over the cells", "cells_without_a_result": 0, "barrier_standard_error_eV": 0.1, "barrier_standard_error_is": "from the 0.14 eV by which such a contact's cells usually scatter", "chemical_potentials_against_the_elements_eV": {"Ga": -0.2, "As": -0.63, "Sb": -0.2, "Ni": -0.53, "Si": -0.26}, "cells": [{"contact_face": "(111)", "contact_strains_percent": [5.5, -6.9], "area_angstrom2": 98.6, "formula": "As24Ga52Ni42Sb28Si64", "electron_barrier_eV": 0.12, "hole_barrier_eV": 0.29, "interface_energy_J_per_m2": 0.74, "k_mesh": [4, 2, 1], "largest_force_eV_per_angstrom": 0.093, "relaxation_settled": true, "thickest_mixed_layer_angstrom": 0.6, "contact_atoms": 106, "contact_atoms_over_3.6_angstrom_from_the_semiconductors": 72, "structure_from_the_learned_potential": {"lattice_angstrom": [[4.176, 5.905, 0.0], [-12.527, 5.905, 0.0], [1.293, -2.588, 40.653]], "species": ["Ni", "Ni", "Ni", "Ni", "Ni", "Ni", "Ni", "Ni", "Si", "Si", "Si", "Si", "Si", "Si", "Si", "Si", "Si", "Si", "Si", "Si", "Si", "Si", "Si", "Si", "Ni", "Ni", "Ni", "Ni", "Ni", "Ni", "Ni", "Ni", "Ga", "Ga", "Ga", "Ga", "Sb", "Sb", "Ni", "Sb", "Sb", "As", "As", "As", "As", "Ga", "Ga", "Ga", "Ga", "Ga", "Ga", "Ga", "Ga", "Sb", "Sb", "Sb", "Sb", "As", "Ga", "As", "Ga", "As", "Ga", "As", "Ga", "Ga", "Sb", "Ga", "Sb", "Ga", "Sb", "Ga", "Sb", "As", "Ga", "As", "Ga", "As", "Ga", "As", "Ga", "Ga", "Sb", "Ga", "Sb", "Ga", "Sb", "Ga", "Sb", "As", "Ga", "As", "Ga", "As", "Ga", "As", "Ga", "Ga", "Sb", "Ga", "Sb", "Ga", "Sb", "Ga", "Sb", "As", "As", "As", "As", "Ga", "Ga", "Ga", "Ga", "Ga", "Ga", "Ga", "Sb", "Sb", "Ga", "Sb", "Sb", "Ga", "Ga", "As", "Ga", "As", "As", "As", "Ga", "Sb", "Sb", "Ni", "Ga", "Sb", "Sb", "Ga", "Ga", "Ga", "Ni", "Ni", "Ni", "Ni", "Ni", "Ni", "Ni", "Ni", "Si", "Si", "Si", "Si", "Si", "Si", "Si", "Si", "Si", "Si", "Si", "Si", "Si", "Si", "Si", "Si", "Ni", "Ni", "Ni", "Ni", "Ni", "Ni", "Ni", "Ni", "Si", "Si", "Si", "Si", "Si", "Si", "Si", "Si", "Si", "Si", "Si", "Si", "Si", "Si", "Si", "Si", "Ni", "Ni", "Ni", "Ni", "Ni", "Ni", "Ni", "Ni", "Si", "Si", "Si", "Si", "Si", "Si", "Si", "Si", "Si", "Si", "Si", "Si", "Si", "Si", "Si", "Si"], "cartesian_positions_angstrom": [[-4.612, 5.684, -16.196], [-8.273, 6.395, -16.182], [-0.97, 4.912, -16.194], [-11.952, 7.105, -16.17], [-3.072, 1.954, -16.179], [-2.552, 8.643, -16.134], [-9.851, 10.053, -16.119], [-6.182, 9.341, -16.09], [-2.942, 4.174, -15.346], [-0.893, 7.13, -15.318], [0.68, 3.421, -15.297], [-10.255, 5.665, -15.278], [2.756, 6.366, -15.287], [-6.585, 4.972, -15.284], [-8.167, 8.597, -15.249], [-4.516, 7.892, -15.215], [-4.493, 5.679, -13.873], [-3.093, 1.905, -13.831], [-0.964, 4.9, -13.814], [-8.246, 6.371, -13.802], [-11.982, 7.044, -13.799], [-2.559, 8.702, -13.771], [-9.867, 10.021, -13.697], [-6.172, 9.351, -13.645], [-2.966, 4.103, -13.148], [0.621, 3.35, -13.078], [-0.893, 7.091, -13.082], [-6.546, 5.02, -13.049], [-10.293, 5.666, -13.033], [2.683, 6.3, -13.035], [-8.184, 8.55, -13.022], [-4.477, 7.875, -12.947], [-4.952, 3.369, -12.057], [-4.379, 10.258, -11.938], [-8.113, 10.864, -11.898], [0.681, 5.577, -11.846], [-1.405, 2.593, -11.803], [-10.222, 7.857, -11.727], [-4.531, 5.61, -11.589], [-6.504, 7.261, -11.513], [-2.577, 7.06, -11.26], [-4.282, 4.515, -9.473], [0.099, 4.668, -9.411], [-8.314, 10.331, -9.412], [-4.254, 10.227, -9.401], [-2.061, 3.346, -9.336], [-10.448, 9.076, -9.32], [-6.321, 8.866, -9.304], [-2.156, 8.924, -9.319], [-8.395, 5.761, -7.332], [-8.344, 11.723, -7.325], [-4.189, 5.774, -7.296], [0.066, 5.879, -7.263], [-2.036, 1.564, -7.381], [-10.44, 7.386, -7.333], [-6.295, 7.298, -7.258], [-2.089, 7.338, -7.262], [-8.351, 4.429, -5.22], [-6.264, 8.96, -5.22], [-4.176, 4.429, -5.22], [-6.264, 3.055, -5.22], [-8.351, 10.334, -5.22], [2.088, 3.055, -5.22], [0.0, 4.429, -5.22], [-2.088, 3.055, -5.22], [-8.351, 5.803, -3.132], [-6.264, 7.381, -3.132], [-4.176, 5.803, -3.132], [-2.088, 7.381, -3.132], [-8.351, 11.708, -3.132], [-10.439, 7.381, -3.132], [0.0, 5.803, -3.132], [-2.088, 1.476, -3.132], [-8.351, 4.429, -1.044], [-6.264, 8.96, -1.044], [-4.176, 4.429, -1.044], [-6.264, 3.055, -1.044], [-8.351, 10.334, -1.044], [2.088, 3.055, -1.044], [0.0, 4.429, -1.044], [-2.088, 3.055, -1.044], [-8.351, 5.803, 1.044], [-6.264, 7.381, 1.044], [-4.176, 5.803, 1.044], [-2.088, 7.381, 1.044], [-8.351, 11.708, 1.044], [-10.439, 7.381, 1.044], [0.0, 5.803, 1.044], [-2.088, 1.476, 1.044], [-8.351, 4.429, 3.132], [-6.264, 8.96, 3.132], [-4.176, 4.429, 3.132], [-6.264, 3.055, 3.132], [-8.351, 10.334, 3.132], [2.088, 3.055, 3.132], [0.0, 4.429, 3.132], [-2.088, 3.055, 3.132], [-8.351, 5.803, 5.22], [-6.264, 7.381, 5.22], [-4.176, 5.803, 5.22], [-2.088, 7.381, 5.22], [-8.351, 11.708, 5.22], [-10.439, 7.381, 5.22], [0.0, 5.803, 5.22], [-2.088, 1.476, 5.22], [-8.317, 10.35, 7.285], [-0.016, 4.416, 7.297], [-8.34, 4.43, 7.319], [-4.21, 4.408, 7.329], [-10.419, 9.002, 7.265], [-2.116, 3.051, 7.313], [-6.24, 8.949, 7.322], [-2.108, 8.921, 7.333], [-8.298, 11.818, 9.295], [-8.341, 5.842, 9.385], [-0.023, 5.774, 9.388], [-10.38, 7.461, 9.351], [-2.117, 1.443, 9.392], [-4.221, 5.707, 9.471], [-2.147, 7.294, 9.418], [-6.239, 7.379, 9.447], [2.194, 3.393, 11.223], [-6.242, 9.152, 11.365], [-8.239, 10.595, 11.415], [-2.181, 8.917, 11.451], [-0.056, 4.368, 11.468], [-8.318, 4.534, 11.515], [-4.244, 4.287, 11.581], [-2.161, 2.881, 11.581], [-10.282, 7.961, 13.451], [1.286, 6.921, 13.601], [0.909, 4.439, 13.669], [-7.84, 11.686, 13.754], [-2.58, 7.546, 13.777], [-6.386, 8.212, 13.875], [-8.478, 5.204, 14.009], [-4.768, 4.63, 14.061], [-1.23, 3.815, 14.153], [-0.865, 6.141, 15.088], [-8.414, 7.457, 15.105], [-4.618, 6.841, 15.114], [2.723, 5.474, 15.166], [-6.76, 3.826, 15.18], [-6.295, 10.398, 15.2], [-3.141, 3.094, 15.228], [0.537, 2.338, 15.228], [-6.658, 6.014, 15.8], [-2.938, 5.318, 15.806], [-8.36, 9.7, 15.843], [-4.596, 9.03, 15.917], [-0.955, 8.312, 15.925], [0.72, 4.563, 15.93], [-10.373, 6.66, 15.976], [-1.463, 1.682, 15.988], [-0.983, 6.047, 17.338], [-8.364, 7.486, 17.36], [-4.675, 6.781, 17.362], [2.656, 5.308, 17.396], [-6.284, 10.407, 17.422], [-6.776, 3.81, 17.416], [0.548, 2.312, 17.439], [-3.116, 3.074, 17.449], [-2.979, 5.312, 18.205], [-6.662, 6.038, 18.225], [0.666, 4.554, 18.26], [-8.251, 9.69, 18.277], [-0.927, 8.238, 18.295], [-4.583, 8.977, 18.297], [-10.313, 6.731, 18.314], [-1.436, 1.606, 18.334], [-6.586, 8.228, 19.049], [-8.647, 5.279, 19.051], [-12.316, 6.003, 19.069], [0.732, 6.767, 19.063], [-2.93, 7.509, 19.052], [-10.228, 8.958, 19.066], [-1.34, 3.836, 19.046], [-4.988, 4.573, 19.017], [-10.315, 6.742, 20.6], [-8.228, 9.689, 20.579], [0.658, 4.54, 20.568], [-2.996, 5.295, 20.54], [-6.658, 6.019, 20.554], [-1.449, 1.591, 20.607], [-0.932, 8.238, 20.588], [-4.586, 8.968, 20.591], [-10.213, 8.962, 21.39], [-12.306, 6.004, 21.389], [0.734, 6.758, 21.394], [-2.922, 7.495, 21.39], [-6.567, 8.215, 21.399], [-1.337, 3.831, 21.372], [-4.987, 4.564, 21.36], [-8.641, 5.278, 21.393], [-6.46, 10.436, 22.185], [-8.553, 7.486, 22.214], [0.322, 2.328, 22.172], [-3.325, 3.084, 22.166], [-6.97, 3.81, 22.178], [2.404, 5.278, 22.181], [-1.259, 6.04, 22.203], [-4.903, 6.761, 22.223], [-10.2, 8.948, 23.714], [-12.303, 6.002, 23.71], [0.742, 6.762, 23.712], [-2.91, 7.504, 23.726], [-6.556, 8.199, 23.743], [-1.327, 3.828, 23.695], [-4.98, 4.567, 23.714], [-8.648, 5.266, 23.732]]}, "structure_relaxed_in_r2scan": {"lattice_angstrom": [[4.176, 5.905, 0.0], [-12.527, 5.905, 0.0], [1.177, -2.568, 40.59]], "species": ["Ni", "Ni", "Ni", "Ni", "Ni", "Ni", "Ni", "Ni", "Si", "Si", "Si", "Si", "Si", "Si", "Si", "Si", "Si", "Si", "Si", "Si", "Si", "Si", "Si", "Si", "Ni", "Ni", "Ni", "Ni", "Ni", "Ni", "Ni", "Ni", "Ga", "Ga", "Ga", "Ga", "Sb", "Sb", "Ni", "Sb", "Sb", "As", "As", "As", "As", "Ga", "Ga", "Ga", "Ga", "Ga", "Ga", "Ga", "Ga", "Sb", "Sb", "Sb", "Sb", "As", "Ga", "As", "Ga", "As", "Ga", "As", "Ga", "Ga", "Sb", "Ga", "Sb", "Ga", "Sb", "Ga", "Sb", "As", "Ga", "As", "Ga", "As", "Ga", "As", "Ga", "Ga", "Sb", "Ga", "Sb", "Ga", "Sb", "Ga", "Sb", "As", "Ga", "As", "Ga", "As", "Ga", "As", "Ga", "Ga", "Sb", "Ga", "Sb", "Ga", "Sb", "Ga", "Sb", "As", "As", "As", "As", "Ga", "Ga", "Ga", "Ga", "Ga", "Ga", "Ga", "Sb", "Sb", "Ga", "Sb", "Sb", "Ga", "Ga", "As", "Ga", "As", "As", "As", "Ga", "Sb", "Sb", "Ni", "Ga", "Sb", "Sb", "Ga", "Ga", "Ga", "Ni", "Ni", "Ni", "Ni", "Ni", "Ni", "Ni", "Ni", "Si", "Si", "Si", "Si", "Si", "Si", "Si", "Si", "Si", "Si", "Si", "Si", "Si", "Si", "Si", "Si", "Ni", "Ni", "Ni", "Ni", "Ni", "Ni", "Ni", "Ni", "Si", "Si", "Si", "Si", "Si", "Si", "Si", "Si", "Si", "Si", "Si", "Si", "Si", "Si", "Si", "Si", "Ni", "Ni", "Ni", "Ni", "Ni", "Ni", "Ni", "Ni", "Si", "Si", "Si", "Si", "Si", "Si", "Si", "Si", "Si", "Si", "Si", "Si", "Si", "Si", "Si", "Si"], "cartesian_positions_angstrom": [[-4.567, 5.669, -16.173], [-8.239, 6.378, -16.16], [-0.923, 4.88, -16.19], [-11.927, 7.082, -16.154], [-3.033, 1.94, -16.16], [-2.508, 8.63, -16.092], [-9.824, 10.036, -16.097], [-6.149, 9.326, -16.057], [-2.901, 4.159, -15.34], [-0.844, 7.094, -15.324], [0.708, 3.387, -15.28], [-10.235, 5.661, -15.276], [2.776, 6.352, -15.277], [-6.547, 4.968, -15.276], [-8.146, 8.584, -15.238], [-4.484, 7.872, -15.205], [-4.507, 5.684, -13.843], [-3.103, 1.915, -13.804], [-0.965, 4.892, -13.823], [-8.267, 6.387, -13.782], [-12.002, 7.051, -13.788], [-2.584, 8.708, -13.728], [-9.892, 10.016, -13.683], [-6.208, 9.346, -13.617], [-2.942, 4.106, -13.133], [0.61, 3.342, -13.054], [-0.915, 7.065, -13.096], [-6.566, 5.044, -13.051], [-10.312, 5.676, -13.043], [2.656, 6.299, -13.038], [-8.224, 8.553, -13.009], [-4.513, 7.878, -12.932], [-4.915, 3.359, -12.133], [-4.377, 10.236, -11.971], [-8.132, 10.833, -11.944], [0.675, 5.534, -11.881], [-1.379, 2.534, -11.772], [-10.231, 7.832, -11.703], [-4.54, 5.612, -11.556], [-6.52, 7.262, -11.506], [-2.599, 7.102, -11.277], [-4.301, 4.522, -9.442], [0.091, 4.695, -9.422], [-8.332, 10.351, -9.434], [-4.279, 10.223, -9.411], [-2.074, 3.367, -9.342], [-10.464, 9.082, -9.317], [-6.355, 8.863, -9.302], [-2.167, 8.944, -9.341], [-8.4, 5.757, -7.336], [-8.35, 11.724, -7.327], [-4.191, 5.773, -7.293], [0.058, 5.889, -7.26], [-2.04, 1.576, -7.38], [-10.442, 7.389, -7.327], [-6.3, 7.299, -7.25], [-2.097, 7.356, -7.274], [-8.351, 4.429, -5.22], [-6.264, 8.96, -5.22], [-4.176, 4.429, -5.22], [-6.264, 3.055, -5.22], [-8.351, 10.334, -5.22], [2.088, 3.055, -5.22], [0.0, 4.429, -5.22], [-2.088, 3.055, -5.22], [-8.351, 5.803, -3.132], [-6.264, 7.381, -3.132], [-4.176, 5.803, -3.132], [-2.088, 7.381, -3.132], [-8.351, 11.708, -3.132], [-10.439, 7.381, -3.132], [0.0, 5.803, -3.132], [-2.088, 1.476, -3.132], [-8.351, 4.429, -1.044], [-6.264, 8.96, -1.044], [-4.176, 4.429, -1.044], [-6.264, 3.055, -1.044], [-8.351, 10.334, -1.044], [2.088, 3.055, -1.044], [0.0, 4.429, -1.044], [-2.088, 3.055, -1.044], [-8.351, 5.803, 1.044], [-6.264, 7.381, 1.044], [-4.176, 5.803, 1.044], [-2.088, 7.381, 1.044], [-8.351, 11.708, 1.044], [-10.439, 7.381, 1.044], [0.0, 5.803, 1.044], [-2.088, 1.476, 1.044], [-8.351, 4.429, 3.132], [-6.264, 8.96, 3.132], [-4.176, 4.429, 3.132], [-6.264, 3.055, 3.132], [-8.351, 10.334, 3.132], [2.088, 3.055, 3.132], [0.0, 4.429, 3.132], [-2.088, 3.055, 3.132], [-8.351, 5.803, 5.22], [-6.264, 7.381, 5.22], [-4.176, 5.803, 5.22], [-2.088, 7.381, 5.22], [-8.351, 11.708, 5.22], [-10.439, 7.381, 5.22], [0.0, 5.803, 5.22], [-2.088, 1.476, 5.22], [-8.313, 10.348, 7.281], [-0.025, 4.404, 7.304], [-8.346, 4.439, 7.321], [-4.215, 4.408, 7.328], [-10.42, 8.995, 7.28], [-2.131, 3.045, 7.311], [-6.239, 8.944, 7.327], [-2.119, 8.923, 7.333], [-8.283, 11.807, 9.289], [-8.337, 5.832, 9.401], [-0.055, 5.743, 9.401], [-10.376, 7.468, 9.376], [-2.127, 1.395, 9.357], [-4.216, 5.686, 9.483], [-2.15, 7.292, 9.408], [-6.231, 7.366, 9.44], [2.162, 3.4, 11.262], [-6.236, 9.122, 11.375], [-8.244, 10.574, 11.394], [-2.186, 8.901, 11.451], [-0.126, 4.311, 11.5], [-8.319, 4.53, 11.522], [-4.243, 4.279, 11.601], [-2.199, 2.813, 11.531], [-10.251, 7.897, 13.465], [1.35, 6.924, 13.604], [0.995, 4.416, 13.627], [-7.8, 11.611, 13.741], [-2.552, 7.575, 13.802], [-6.34, 8.218, 13.896], [-8.432, 5.197, 14.041], [-4.738, 4.644, 14.104], [-1.162, 3.911, 14.257], [-0.825, 6.182, 15.107], [-8.36, 7.446, 15.12], [-4.565, 6.846, 15.125], [2.77, 5.459, 15.162], [-6.714, 3.835, 15.203], [-6.229, 10.401, 15.209], [-3.076, 3.088, 15.212], [0.588, 2.379, 15.251], [-6.614, 6.028, 15.803], [-2.897, 5.322, 15.796], [-8.296, 9.682, 15.843], [-4.542, 9.019, 15.936], [-0.898, 8.336, 15.942], [0.765, 4.607, 15.919], [-10.336, 6.669, 15.976], [-1.415, 1.673, 15.992], [-0.955, 6.073, 17.356], [-8.352, 7.492, 17.372], [-4.657, 6.798, 17.373], [2.675, 5.318, 17.403], [-6.257, 10.413, 17.433], [-6.76, 3.832, 17.439], [0.55, 2.325, 17.466], [-3.098, 3.088, 17.451], [-2.958, 5.328, 18.188], [-6.649, 6.06, 18.223], [0.679, 4.559, 18.252], [-8.233, 9.696, 18.268], [-0.914, 8.264, 18.306], [-4.568, 8.987, 18.308], [-10.313, 6.744, 18.302], [-1.436, 1.618, 18.331], [-6.573, 8.239, 19.036], [-8.634, 5.295, 19.03], [-12.312, 6.014, 19.049], [0.738, 6.776, 19.05], [-2.912, 7.516, 19.043], [-10.213, 8.964, 19.044], [-1.324, 3.842, 19.025], [-4.968, 4.592, 18.995], [-10.335, 6.746, 20.589], [-8.242, 9.693, 20.57], [0.643, 4.544, 20.561], [-3.006, 5.302, 20.528], [-6.679, 6.026, 20.55], [-1.467, 1.594, 20.603], [-0.952, 8.244, 20.592], [-4.602, 8.97, 20.597], [-10.233, 8.964, 21.362], [-12.332, 6.0, 21.357], [0.71, 6.76, 21.375], [-2.944, 7.491, 21.382], [-6.591, 8.217, 21.386], [-1.359, 3.835, 21.353], [-5.009, 4.575, 21.336], [-8.67, 5.284, 21.374], [-6.497, 10.438, 22.149], [-8.589, 7.488, 22.181], [0.295, 2.32, 22.125], [-3.357, 3.084, 22.128], [-7.001, 3.814, 22.141], [2.373, 5.278, 22.144], [-1.288, 6.041, 22.18], [-4.938, 6.766, 22.199], [-10.279, 8.963, 23.682], [-12.377, 6.003, 23.674], [0.668, 6.769, 23.695], [-2.986, 7.505, 23.717], [-6.639, 8.204, 23.725], [-1.396, 3.832, 23.674], [-5.055, 4.566, 23.694], [-8.732, 5.269, 23.714]]}}, {"contact_face": "(110)", "contact_strains_percent": [-5.0, -5.0], "area_angstrom2": 74.0, "formula": "As18Ga39Ni28Sb21Si56", "electron_barrier_eV": 0.03, "hole_barrier_eV": 0.38, "interface_energy_J_per_m2": 0.88, "k_mesh": [4, 4, 1], "largest_force_eV_per_angstrom": 0.05, "relaxation_settled": true, "thickest_mixed_layer_angstrom": 0.0, "contact_atoms": 84, "contact_atoms_over_3.6_angstrom_from_the_semiconductors": 60, "structure_from_the_learned_potential": {"lattice_angstrom": [[4.176, 5.905, 0.0], [-8.351, 5.905, 0.0], [-2.115, -0.013, 41.641]], "species": ["Ni", "Ni", "Ni", "Si", "Ni", "Si", "Si", "Si", "Si", "Si", "Si", "Si", "Si", "Si", "Si", "Si", "Ni", "Ni", "Si", "Ni", "Ni", "Si", "Si", "Si", "Ga", "Ga", "Ga", "Sb", "Sb", "Sb", "As", "As", "As", "Ga", "Ga", "Ga", "Ga", "Ga", "Ga", "Sb", "Sb", "Sb", "As", "Ga", "As", "Ga", "As", "Ga", "Ga", "Sb", "Ga", "Sb", "Ga", "Sb", "As", "Ga", "As", "Ga", "As", "Ga", "Ga", "Sb", "Ga", "Sb", "Ga", "Sb", "As", "Ga", "As", "Ga", "As", "Ga", "Ga", "Sb", "Ga", "Sb", "Ga", "Sb", "As", "As", "As", "Ga", "Ga", "Ga", "Ga", "Ga", "Ga", "Sb", "Sb", "Sb", "As", "Ga", "As", "Ga", "As", "Ga", "Sb", "Sb", "Ga", "Ga", "Sb", "Ga", "Si", "Si", "Ni", "Si", "Si", "Ni", "Ni", "Si", "Ni", "Si", "Si", "Si", "Si", "Si", "Si", "Si", "Si", "Si", "Si", "Si", "Ni", "Ni", "Ni", "Ni", "Si", "Si", "Si", "Si", "Si", "Si", "Si", "Si", "Ni", "Ni", "Ni", "Ni", "Si", "Si", "Si", "Si", "Si", "Si", "Si", "Si", "Ni", "Ni", "Ni", "Ni", "Si", "Si", "Si", "Si", "Si", "Si", "Si", "Si", "Ni", "Ni", "Ni", "Ni"], "cartesian_positions_angstrom": [[0.03, 7.948, -15.99], [-2.065, 4.999, -15.98], [-4.143, 10.898, -15.78], [0.057, 5.696, -15.823], [-6.241, 7.953, -15.767], [-4.188, 4.284, -15.8], [-2.083, 7.25, -15.814], [2.057, 4.293, -15.762], [-2.024, 2.76, -15.801], [-4.082, 8.664, -15.766], [-6.182, 5.692, -15.717], [-0.028, 1.342, -15.725], [-3.005, 5.673, -13.919], [0.955, 7.257, -13.918], [-5.164, 7.268, -13.841], [3.16, 5.663, -13.804], [0.99, 5.003, -13.829], [-3.022, 7.961, -13.838], [-1.125, 4.309, -13.838], [-5.111, 4.988, -13.787], [-1.102, 2.06, -13.818], [-0.886, 8.664, -13.841], [1.078, 2.749, -13.712], [-3.131, 10.238, -13.67], [0.129, 5.812, -11.642], [-4.322, 5.526, -11.489], [-4.121, 11.605, -11.433], [-2.176, 7.216, -11.505], [-6.292, 7.417, -11.39], [2.255, 7.505, -11.384], [0.035, 4.566, -9.415], [-4.14, 10.282, -9.36], [-4.225, 4.339, -9.33], [-2.109, 8.861, -9.424], [-6.292, 9.078, -9.348], [-2.021, 3.2, -9.341], [-4.203, 5.791, -7.296], [-4.165, 11.71, -7.294], [0.025, 5.844, -7.281], [-6.27, 7.392, -7.331], [2.119, 7.409, -7.328], [-2.104, 7.345, -7.303], [-4.176, 4.429, -5.22], [-2.088, 8.96, -5.22], [-4.176, 10.334, -5.22], [2.088, 3.055, -5.22], [0.0, 4.429, -5.22], [-2.088, 3.055, -5.22], [-4.176, 5.803, -3.132], [-2.088, 7.381, -3.132], [-4.176, 11.708, -3.132], [-6.264, 7.381, -3.132], [0.0, 5.803, -3.132], [2.088, 7.381, -3.132], [-4.176, 4.429, -1.044], [-2.088, 8.96, -1.044], [-4.176, 10.334, -1.044], [2.088, 3.055, -1.044], [0.0, 4.429, -1.044], [-2.088, 3.055, -1.044], [-4.176, 5.803, 1.044], [-2.088, 7.381, 1.044], [-4.176, 11.708, 1.044], [-6.264, 7.381, 1.044], [0.0, 5.803, 1.044], [2.088, 7.381, 1.044], [-4.176, 4.429, 3.132], [-2.088, 8.96, 3.132], [-4.176, 10.334, 3.132], [2.088, 3.055, 3.132], [0.0, 4.429, 3.132], [-2.088, 3.055, 3.132], [-4.176, 5.803, 5.22], [-2.088, 7.381, 5.22], [-4.176, 11.708, 5.22], [-6.264, 7.381, 5.22], [0.0, 5.803, 5.22], [2.088, 7.381, 5.22], [-0.013, 4.407, 7.298], [-4.18, 4.423, 7.305], [-4.166, 10.343, 7.312], [-6.253, 8.965, 7.303], [-2.091, 8.956, 7.307], [-2.103, 3.039, 7.312], [-0.04, 5.773, 9.372], [-4.155, 11.75, 9.375], [-4.174, 5.799, 9.379], [2.057, 7.329, 9.391], [-6.236, 7.409, 9.415], [-2.101, 7.384, 9.418], [-0.064, 4.332, 11.418], [-6.21, 9.101, 11.428], [-4.15, 4.372, 11.446], [-2.126, 9.074, 11.429], [-4.152, 10.465, 11.505], [-2.122, 2.95, 11.503], [-6.098, 7.488, 13.465], [-2.126, 7.412, 13.47], [-4.119, 5.682, 13.524], [-0.152, 5.529, 13.57], [1.992, 7.213, 13.587], [-4.056, 11.708, 13.73], [-3.148, 4.323, 15.741], [-3.115, 8.646, 15.791], [-0.954, 4.98, 15.866], [-5.317, 10.203, 15.917], [-0.902, 2.752, 15.919], [-5.292, 7.955, 15.898], [-3.202, 10.9, 15.912], [-5.209, 5.652, 15.884], [1.138, 7.951, 15.917], [-1.004, 7.259, 15.923], [1.152, 5.662, 15.995], [-7.413, 7.25, 15.999], [-2.026, 5.681, 17.795], [-4.223, 7.235, 17.806], [-2.139, 10.187, 17.844], [0.074, 8.653, 17.844], [-6.219, 8.654, 17.881], [-0.034, 4.273, 17.883], [2.072, 7.238, 17.896], [-4.14, 11.591, 17.904], [-2.084, 7.941, 17.849], [-4.162, 4.98, 17.861], [2.09, 4.987, 18.058], [0.01, 2.031, 18.067], [-3.077, 8.643, 19.829], [1.074, 5.705, 19.934], [-5.165, 5.69, 19.832], [-1.012, 2.755, 19.941], [-3.169, 4.28, 19.838], [-7.322, 7.218, 19.942], [-1.084, 7.233, 19.829], [-5.237, 10.169, 19.939], [-1.056, 4.998, 19.874], [-5.196, 7.925, 19.875], [1.034, 7.947, 19.89], [-3.111, 10.878, 19.896], [-2.043, 5.697, 21.849], [-6.218, 8.647, 21.86], [0.045, 8.646, 21.859], [-4.132, 11.603, 21.87], [2.054, 7.226, 21.869], [-2.122, 10.18, 21.864], [-0.034, 4.275, 21.857], [-4.209, 7.226, 21.854], [0.004, 2.033, 21.899], [-4.172, 4.982, 21.827], [2.091, 4.983, 21.894], [-2.083, 7.938, 21.823], [-0.994, 2.737, 23.891], [-5.193, 5.705, 23.783], [1.094, 5.69, 23.887], [-3.103, 8.66, 23.777], [-5.261, 10.185, 23.885], [-1.062, 7.216, 23.78], [-7.352, 7.233, 23.894], [-3.152, 4.262, 23.783], [-3.147, 10.902, 23.848], [1.064, 7.924, 23.848], [-5.233, 7.947, 23.832], [-1.026, 4.972, 23.826]]}, "structure_relaxed_in_r2scan": {"lattice_angstrom": [[4.176, 5.905, 0.0], [-8.351, 5.905, 0.0], [-2.1, -0.006, 41.662]], "species": ["Ni", "Ni", "Ni", "Si", "Ni", "Si", "Si", "Si", "Si", "Si", "Si", "Si", "Si", "Si", "Si", "Si", "Ni", "Ni", "Si", "Ni", "Ni", "Si", "Si", "Si", "Ga", "Ga", "Ga", "Sb", "Sb", "Sb", "As", "As", "As", "Ga", "Ga", "Ga", "Ga", "Ga", "Ga", "Sb", "Sb", "Sb", "As", "Ga", "As", "Ga", "As", "Ga", "Ga", "Sb", "Ga", "Sb", "Ga", "Sb", "As", "Ga", "As", "Ga", "As", "Ga", "Ga", "Sb", "Ga", "Sb", "Ga", "Sb", "As", "Ga", "As", "Ga", "As", "Ga", "Ga", "Sb", "Ga", "Sb", "Ga", "Sb", "As", "As", "As", "Ga", "Ga", "Ga", "Ga", "Ga", "Ga", "Sb", "Sb", "Sb", "As", "Ga", "As", "Ga", "As", "Ga", "Sb", "Sb", "Ga", "Ga", "Sb", "Ga", "Si", "Si", "Ni", "Si", "Si", "Ni", "Ni", "Si", "Ni", "Si", "Si", "Si", "Si", "Si", "Si", "Si", "Si", "Si", "Si", "Si", "Ni", "Ni", "Ni", "Ni", "Si", "Si", "Si", "Si", "Si", "Si", "Si", "Si", "Ni", "Ni", "Ni", "Ni", "Si", "Si", "Si", "Si", "Si", "Si", "Si", "Si", "Ni", "Ni", "Ni", "Ni", "Si", "Si", "Si", "Si", "Si", "Si", "Si", "Si", "Ni", "Ni", "Ni", "Ni"], "cartesian_positions_angstrom": [[0.027, 7.937, -16.024], [-2.078, 5.0, -16.006], [-4.157, 10.893, -15.755], [0.048, 5.684, -15.834], [-6.243, 7.943, -15.731], [-4.199, 4.27, -15.81], [-2.091, 7.247, -15.826], [2.044, 4.285, -15.76], [-2.032, 2.761, -15.815], [-4.087, 8.657, -15.763], [-6.196, 5.679, -15.719], [-0.035, 1.336, -15.731], [-3.013, 5.672, -13.935], [0.95, 7.242, -13.962], [-5.146, 7.244, -13.838], [3.134, 5.664, -13.797], [0.969, 4.998, -13.831], [-3.014, 7.945, -13.849], [-1.143, 4.301, -13.855], [-5.112, 4.971, -13.799], [-1.118, 2.053, -13.841], [-0.884, 8.642, -13.856], [1.049, 2.744, -13.701], [-3.124, 10.22, -13.667], [0.16, 5.823, -11.643], [-4.337, 5.494, -11.499], [-4.134, 11.606, -11.418], [-2.175, 7.213, -11.519], [-6.307, 7.44, -11.403], [2.281, 7.545, -11.401], [0.041, 4.597, -9.397], [-4.138, 10.288, -9.336], [-4.236, 4.345, -9.315], [-2.115, 8.849, -9.423], [-6.297, 9.091, -9.346], [-2.016, 3.219, -9.345], [-4.203, 5.786, -7.295], [-4.164, 11.714, -7.292], [0.031, 5.853, -7.272], [-6.264, 7.399, -7.334], [2.124, 7.425, -7.334], [-2.104, 7.344, -7.296], [-4.176, 4.429, -5.22], [-2.088, 8.96, -5.22], [-4.176, 10.334, -5.22], [2.088, 3.055, -5.22], [0.0, 4.429, -5.22], [-2.088, 3.055, -5.22], [-4.176, 5.803, -3.132], [-2.088, 7.381, -3.132], [-4.176, 11.708, -3.132], [-6.264, 7.381, -3.132], [0.0, 5.803, -3.132], [2.088, 7.381, -3.132], [-4.176, 4.429, -1.044], [-2.088, 8.96, -1.044], [-4.176, 10.334, -1.044], [2.088, 3.055, -1.044], [0.0, 4.429, -1.044], [-2.088, 3.055, -1.044], [-4.176, 5.803, 1.044], [-2.088, 7.381, 1.044], [-4.176, 11.708, 1.044], [-6.264, 7.381, 1.044], [0.0, 5.803, 1.044], [2.088, 7.381, 1.044], [-4.176, 4.429, 3.132], [-2.088, 8.96, 3.132], [-4.176, 10.334, 3.132], [2.088, 3.055, 3.132], [0.0, 4.429, 3.132], [-2.088, 3.055, 3.132], [-4.176, 5.803, 5.22], [-2.088, 7.381, 5.22], [-4.176, 11.708, 5.22], [-6.264, 7.381, 5.22], [0.0, 5.803, 5.22], [2.088, 7.381, 5.22], [-0.015, 4.413, 7.287], [-4.182, 4.431, 7.295], [-4.163, 10.352, 7.302], [-6.252, 8.97, 7.303], [-2.093, 8.957, 7.311], [-2.107, 3.042, 7.314], [-0.037, 5.772, 9.362], [-4.145, 11.77, 9.356], [-4.17, 5.809, 9.368], [2.06, 7.335, 9.385], [-6.227, 7.432, 9.416], [-2.092, 7.395, 9.419], [-0.069, 4.34, 11.389], [-6.197, 9.126, 11.427], [-4.145, 4.384, 11.411], [-2.127, 9.09, 11.425], [-4.139, 10.502, 11.474], [-2.125, 2.942, 11.505], [-6.078, 7.539, 13.476], [-2.142, 7.437, 13.478], [-4.14, 5.694, 13.495], [-0.172, 5.491, 13.572], [1.991, 7.206, 13.595], [-4.024, 11.723, 13.72], [-3.136, 4.309, 15.74], [-3.138, 8.643, 15.775], [-0.948, 4.964, 15.871], [-5.331, 10.2, 15.929], [-0.896, 2.731, 15.93], [-5.305, 7.952, 15.916], [-3.218, 10.896, 15.905], [-5.23, 5.657, 15.872], [1.15, 7.939, 15.923], [-0.981, 7.237, 15.912], [1.151, 5.665, 16.008], [-7.413, 7.236, 16.035], [-2.031, 5.672, 17.791], [-4.221, 7.234, 17.805], [-2.143, 10.184, 17.832], [0.077, 8.651, 17.836], [-6.22, 8.661, 17.888], [-0.036, 4.264, 17.882], [2.073, 7.241, 17.9], [-4.14, 11.584, 17.908], [-2.079, 7.937, 17.804], [-4.169, 4.981, 17.827], [2.085, 4.994, 18.078], [0.015, 2.026, 18.096], [-3.071, 8.637, 19.799], [1.074, 5.7, 19.96], [-5.163, 5.688, 19.808], [-1.008, 2.744, 19.966], [-3.18, 4.281, 19.809], [-7.328, 7.214, 19.968], [-1.09, 7.228, 19.799], [-5.246, 10.174, 19.959], [-1.059, 4.99, 19.868], [-5.194, 7.928, 19.868], [1.03, 7.947, 19.888], [-3.109, 10.874, 19.896], [-2.042, 5.693, 21.856], [-6.217, 8.646, 21.862], [0.047, 8.646, 21.871], [-4.13, 11.598, 21.877], [2.052, 7.225, 21.873], [-2.123, 10.177, 21.875], [-0.035, 4.272, 21.858], [-4.211, 7.225, 21.861], [0.006, 2.028, 21.94], [-4.171, 4.985, 21.802], [2.092, 4.985, 21.931], [-2.081, 7.934, 21.792], [-0.984, 2.732, 23.935], [-5.189, 5.7, 23.774], [1.1, 5.688, 23.925], [-3.096, 8.649, 23.766], [-5.268, 10.187, 23.924], [-1.065, 7.214, 23.765], [-7.355, 7.228, 23.935], [-3.159, 4.269, 23.774], [-3.148, 10.896, 23.865], [1.069, 7.928, 23.866], [-5.234, 7.947, 23.846], [-1.022, 4.969, 23.837]]}}], "notes_on_the_results": {"notes": ["at electron barriers under 0.19 eV the Fermi level is inside r²SCAN's own conduction band, whose electrons may hold the barrier up", "the search could add or remove atoms at the chemical potentials given, as if from a reservoir, and the interface energy includes what that gained; had the two crystals been their only source, with pure elements left over or the alloy's proportions shifted, the same cells would give 1.03 J/m², or less if those elements reacted in turn"]}, "run_times": ["structure search with the learned potential PET-MAD, 2 runs (162 to 210 atoms): 625 to 818 s each on 16 vCPUs (AMD EPYC, Intel Xeon).", "r²SCAN relaxation in our DFT code (210 atoms): 324 s on 60 vCPUs (AMD EPYC).", "r²SCAN single point in our DFT code (210 atoms): 677 s on 60 vCPUs (AMD EPYC).", "r²SCAN relaxation in our DFT code (162 atoms): 233 s on 16 vCPUs (AMD EPYC).", "r²SCAN single point in our DFT code (162 atoms): 145 s on 60 vCPUs (AMD EPYC)."]}